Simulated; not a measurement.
{"formula": "Hf3RuPd2", "space_group": "P4/mmm", "property": "magnetic ground state among collinear orders", "method": {"name": "r²SCAN", "program": "dft", "known_error": "On metals with no moment on V to Ni or in an f shell in our tests, it told rightly whether a magnet has a net moment or is an antiferromagnet in 4 of 7, gave moments to 7 of 18 that have no magnetic order, and made weak magnets' moments several times too large. Its competing phases and elements may have used any of our builds. Put on one zero, their energies agreed within 0.13 meV per atom in nine of ten, but about one magnetic run in fifty ended in another state."}, "notes": ["The moments are spins alone, and a site's is that within a sphere whose radius is about 0.4 of its atom's shortest bond.", "A label such as Hf1 counts that element's sites, in the structure's order.", "The values with spin–orbit coupling rest on a further run, with no atom moved and the spins started along c. All the others leave it out."], "caution": "Some of these results are doubtful; see the notes after them.", "values": {"magnetic_order": "antiferromagnetic", "kind_of_order_is_decided_in_this_method": false, "net_moment_μB_per_formula_unit": 0.0, "site_moments_μB": {"Hf1": [0.17, -0.17]}, "with_spin_orbit": {"sizes_of_spin_moments_μB": {"Hf": {"from": 0.0, "to": 0.16}}}, "without_it_on_the_same_k_points": {"sizes_of_spin_moments_μB": {"Hf": {"from": 0.0, "to": 0.17}}}, "list_of_orders": [{"order": "parallel spins", "energy_meV_per_magnetic_atom": 0}, {"order": "the ground state's order (spins opposed in all of the Hf1–Hf1 pairs at 10.29 Å)", "energy_meV_per_magnetic_atom": 0.3}, {"order": "no moments", "energy_meV_per_magnetic_atom": 10.4}]}, "structure": {"cell": {"a": 3.215, "c": 10.273}, "sites": [["Hf", "1a", 0, 0, 0], ["Hf", "2g", 0, 0, 0.3409], ["Ru", "1d", 0.5, 0.5, 0.5], ["Pd", "2h", 0.5, 0.5, 0.1805]], "relaxed_in": "r²SCAN", "starting_structure": "a calculated one from the Alexandria database"}, "ground_state": {"method": "r²SCAN", "program": "dft", "energy_above_hull_meV_per_atom": 55}, "notes_on_the_results": {"notes": ["By their coarse meshes of k-points, the list's energies can be several meV off.", "The magnetic order is undecided, since the lowest states are too close to rank with confidence. The values are for one of them. Spins are parallel out to 10.17 Å, and opposed in all of the Hf1–Hf1 pairs at 10.27 Å and in all at 10.76 Å. The spins form alternating (001) layers, 10.3 Å apart. DFT often gives a metal weak moments that the real one lacks, so this one's may not be real.", "This is the lowest state found from eight collinear starts. The list's distances and energies, per magnetic atom, are from rougher runs with fewer k-points, on the structure relaxed from parallel spins. With the two compared states relaxed and with the full k-points, this state lies 0.9 meV per magnetic atom below parallel spins. The atoms that count as magnetic here are 1/3 of the Hf."]}}